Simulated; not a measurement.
{"formula": "RbPbI2F", "space_group": "P4/mmm", "property": "spin–orbit splittings at the band edges", "method": {"name": "r²SCAN with spin–orbit coupling", "program": "dft", "known_error": "In our tests on 11 semiconductors with no atom heavier than tellurium, r²SCAN's split-off energies were typically 5% under the measured ones (in Carrier and Wei, arXiv:cond-mat/0403409), while its gaps are usually too narrow, and its spin splittings have had only one test against measurement (Sakano et al., arXiv:1205.3005)."}, "notes": ["The bands, and so the gap, were made self-consistent with spin–orbit coupling, with no atom moved.", "The crystal has an inversion, which with time reversal keeps every level twofold, so no band's spins are split.", "The remaining notes are on the crystal's structure and ground state.", "Without spin–orbit coupling, the gap in r²SCAN+rVV10 of a compound of Pb, Bi or Po can be far wider than the real one, as it is in PbTe and Bi₂Te₃.", "With spin–orbit coupling a gap in r²SCAN+rVV10 is usually too narrow, so it needn't be nearer the real one than the gap without."], "structure": {"cell": {"a": 6.394, "c": 4.671}, "sites": [["Rb", "1a", 0, 0, 0], ["Pb", "1d", 0.5, 0.5, 0.5], ["I", "2e", 0, 0.5, 0.5], ["F", "1c", 0.5, 0.5, 0]], "relaxed_in": "r²SCAN+rVV10", "starting_structure": "a calculated one from the Alexandria database"}, "values": {"r²SCAN_gap_without_the_coupling_eV": 1.84, "r²SCAN_gap_with_the_coupling_eV": 0.79, "valence_top_at": "A", "conduction_bottom_at": "A", "valence_spin_splitting_meV": 0, "valence_spin_splitting_coefficient_α_eV_Å": 0, "conduction_spin_splitting_meV": 0, "conduction_spin_splitting_coefficient_α_eV_Å": 0}, "ground_state": {"method": "r²SCAN+rVV10", "program": "dft", "energy_above_hull_meV_per_atom": 101, "magnetic_order": "none"}, "notes_on_the_results": {"notes": ["Without the coupling, the conduction edge at A has three levels within 653 meV. With it, the second pair of levels there lies 1.45 eV higher than the first, and the third 1.81 eV higher. The closest fit to one threefold level has a split-off energy of 1.56 eV. That doesn't count as a value, since levels so far apart may be unrelated, and fit by chance.", "Without the coupling, the valence edge isn't a threefold level that lies clear of the other bands, so it gets no split-off energy."]}, "run_times": {"this_property": ["r²SCAN single point, 2 runs (5 atoms): 5 s (48 k-points) and 5 s (200 k-points) on 4 vCPUs (Intel Xeon).", "r²SCAN single point with band energies, 2 runs (5 atoms, 48 k-points): 7 s (bands at 11 k-points) and 11 s (bands at 61 k-points) on 4 vCPUs (Intel Xeon).", "r²SCAN+SOC single point with band energies (5 atoms, 48 k-points, with a search for the band edges over many further k-points): 7 s on 16 vCPUs (Intel Xeon).", "Together these used 3.7 vCPU-minutes."]}}